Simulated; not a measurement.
{"formula": "Ge2O3", "space_group": "R-3", "property": "Bader charges", "method": {"name": "r²SCAN+rVV10, with Bader's analysis of the density", "program": "our DFT code", "known_error": "In our tests on over 100 crystals, our DFT code's and VASP's mean charges of an element differed by 0.01 e in the median, and by about 0.3 e at most, in perchlorates, where our DFT code's match a calculation with all the electrons."}, "notes": ["Sites are numbered by element in the order of the structure's list, and are given only where an element's atoms differ by 0.05 e or more.", "A Bader charge is not an oxidation state: in a salt it's usually smaller, and in an alloy it also counts how the atoms share the space.", "Our own script averages the atoms' charges, and gives any maximum of the density on a bond between two like atoms of a non-metal or metalloid to those atoms.", "The remaining notes are on the crystal's structure and ground state.", "The gap in r²SCAN+rVV10 is typically 20 to 30% too narrow, by our tests."], "structure": {"cell": {"a": 4.837, "c": 19.571}, "sites": [["Ge", "6c", 0, 0, 0.1042], ["Ge", "6c", 0, 0, 0.3331], ["O", "18f", 0.0007, 0.3507, 0.053]], "relaxed_in": "r²SCAN+rVV10", "starting_structure": "a calculated one from the Open Quantum Materials Database"}, "values": {"mean_charges_e": {"Ge": 1.96, "O": -1.31}, "charges_of_unlike_sites_e": {"Ge1": 1.37, "Ge2": 2.55}, "mean_basin_volumes_Å3": {"Ge": 13.3, "O": 12.9}}, "ground_state": {"method": "r²SCAN+rVV10", "program": "our DFT code", "energy_above_hull_meV_per_atom": 105, "magnetic_order": "none"}, "run_times": {"this_property": ["Our DFT code, r²SCAN+rVV10 single point with Bader charges (10 atoms, 320 k-points): 9 s on 4 vCPUs (AMD EPYC)."]}}